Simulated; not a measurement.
{"formula": "PbClF", "space_group": "P4/nmm", "property": "refractive index and optical absorption", "method": {"name": "r²SCAN with spin–orbit coupling, by independent particles, with the shift that would give HSE06's gap without the coupling, and without excitons, local fields or phonons", "program": "dft", "known_error": "In our tests it missed 15 measured gaps of compounds of Tl, Pb or Bi by 0.4 eV on average, mostly too low, and eight refractive indices were 4% too high."}, "notes": ["Each transition is smeared by 0.1 eV, which limits how well an onset is placed.", "In our tests on five halides of Tl or Pb, HSE06's gap with the coupling was 0.4 to 1.0 eV narrower than the measured one.", "The remaining notes are on the crystal's structure and ground state.", "Without spin–orbit coupling, the gap in r²SCAN of a halide of Tl or Pb is typically about 10% too narrow.", "With spin–orbit coupling a gap in r²SCAN is usually too narrow, so it needn't be nearer the real one than the gap without."], "structure": {"origin_choice": 2, "cell": {"a": 4.108, "c": 7.262}, "sites": [["Pb", "2c", 0.25, 0.25, 0.2043], ["Cl", "2c", 0.25, 0.25, 0.6502], ["F", "2a", 0.75, 0.25, 0]], "relaxed_in": "r²SCAN", "starting_structure": "a measured one from the Crystallography Open Database"}, "values": {"refractive_index_at_long_wavelengths": 2.11, "electronic_permittivity": 4.43, "refractive_index_at_589_nm": 2.18, "refractive_index_at_589_nm_by_polarisation": {"across c": 2.22, "along c": 2.09}, "birefringence_at_long_wavelengths": 0.115, "birefringence_at_589_nm": 0.134, "abbe_number": 22, "onset_of_direct_absorption_at_1_per_μm_eV": 4.65, "onset_above_band_gap_eV": 0.47, "onset_of_direct_absorption_at_10_per_μm_eV": 4.78, "direct_absorption_at_589_nm_per_μm": 0, "efficiency_of_an_ideal_solar_cell_0.5_μm_thick_by_direct_absorption_percent": 0.0}, "measured": ["The measured band gap is 5.2 eV, at an unstated temperature, by reflection spectroscopy, on a single crystal, taken here to be of the form with space group P4/nmm (quoted by Yedukondalu et al., arXiv:2209.01157, 2022).", "The measured optical gap is about 4.59 eV, the onset of absorption in a 4 mm plate, at room temperature, by optical transmission, on a single crystal, taken here to be of the form with space group P4/nmm (Chen et al., Journal of Physics D: Applied Physics, 2004).", "The measured refractive index is 2.006, for light of 589 nm polarised along c (quoted by Swanson and Tatge, 1953).", "The measured refractive index is 2.145, for light of 589 nm polarised in the basal plane (quoted by Swanson and Tatge, 1953).", "A measured gap includes the effects of vibrations and of spin–orbit coupling, which usually narrow it, and an optical one is lower again by the exciton's binding. Where the gap is indirect, a value that isn't said to be direct or indirect may be the lowest direct gap.", "A measured optical gap includes the effect of vibrations, which usually narrow it, by as much as 1 eV in the widest gaps. The exciton's binding lowers it too, and only some calculations include that. It can lie above a calculated one where the gap is indirect or forbidden, or where it is read from a Tauc plot, which depends on the kind of transition that is assumed.", "An index that is measured with visible or near-infrared light lies above its long-wavelength limit, and the more so the nearer the light is to the gap.", "Measured: refractive index 2.15 (single crystal, at 420 nm).", "Measured: refractive index 2.006 (matlockite, single crystal, at 589.3 nm, along c, prism method).", "Measured: refractive index 2.1 (matlockite, at 589 nm)."], "ground_state": {"method": "r²SCAN", "program": "dft", "energy_above_hull_meV_per_atom": 0, "magnetic_order": "none"}, "notes_on_the_results": {"notes": ["Every transition is moved up by 0.67 eV, which without the coupling would make the least direct gap 4.57 eV, as in HSE06. The coupling narrows r²SCAN's least direct gap by 0.34 eV, to 3.56 eV, which the shift makes 4.23 eV. It narrows r²SCAN's band gap by 0.35 eV, and the same change turns the 4.53 eV in HSE06 into 4.18 eV.", "Direct absorption that is under 1 per μm, but can still matter in a thick piece, begins at the least direct gap of 4.23 eV.", "The polarisations' onsets lie close together: their spread, from where one reaches 1 per μm to where all do, is 0.04 eV.", "Up to 11 eV, the mean ε₂, smoothed, has peaks of 8.7 at 5.7 eV and 8.0 at 7.8 eV.", "Without the coupling, by the same functional and shift, absorption would reach 1 per μm at 5.27 eV, which is 0.74 eV above its band gap of 4.53 eV; the index at 589 nm would be 2.12; the Abbe number would be 26.6; a film's efficiency would be 0.0%."]}, "run_times": {"this_property": ["r²SCAN single point, 2 runs (6 atoms): 5 s (72 k-points) and 5 s (294 k-points) on 4 vCPUs (AMD EPYC).", "HSE06 single point with band energies (6 atoms, 75 k-points, bands at 5 k-points): 10 s on 16 vCPUs (AMD EPYC).", "r²SCAN+SOC single point with band energies (6 atoms, 72 k-points, with a search for the band edges over many further k-points): 7 s on 16 vCPUs (AMD EPYC).", "r²SCAN+SOC single point with independent-particle optics (6 atoms, 128 k-points, 27,648-point k-mesh for the optics, 50 empty bands): 12 min on 32 vCPUs (AMD EPYC).", "r²SCAN single point with independent-particle optics (6 atoms, 128 k-points, 27,648-point k-mesh for the optics, 25 empty bands): 72 s on 16 vCPUs (AMD EPYC).", "r²SCAN single point with independent-particle optics (6 atoms, 128 k-points, 25 empty bands): 46 s on 4 vCPUs (AMD EPYC).", "Together these used 6.6 vCPU-hours."]}}